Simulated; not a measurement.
{"formula": "Yb7Al5Ge8", "space_group": "C2/m", "property": "Bader charges", "method": {"name": "r²SCAN, with Bader's analysis of the density", "program": "our DFT code", "known_error": "In our tests on over 100 crystals, our DFT code's and VASP's mean charges of an element differed by 0.01 e in the median, and by about 0.3 e at most, in perchlorates, where our DFT code's match a calculation with all the electrons."}, "notes": ["Sites are numbered by element in the order of the structure's list, and are given only where an element's atoms differ by 0.05 e or more.", "A Bader charge is not an oxidation state: in a salt it's usually smaller, and in an alloy it also counts how the atoms share the space.", "Our own script averages the atoms' charges, and gives any maximum of the density on a bond between two like atoms of a non-metal or metalloid to those atoms.", "Electrons between the atoms, as in an electride, count as an atom's unless the density has a maximum there.", "The values leave out spin–orbit coupling.", "The remaining notes are on the crystal's structure and ground state.", "r²SCAN binds trivalent Yb too weakly, by about 0.6 eV for each Yb atom beyond its usual error, and divalent YbCl₂ by 0.4, in our tests against measurement. It also puts Yb's filled 4f levels too high, which narrows the gap of a compound of divalent Yb or closes it."], "caution": "The crystal's structure or ground state is in some doubt; see the notes after the results.", "structure": {"cell": {"a": 15.831, "b": 4.239, "c": 12.631, "beta": 95.74}, "sites": [["Yb", "2a", 0, 0, 0], ["Yb", "4i", 0.018, 0, 0.2999], ["Yb", "4i", 0.1589, 0, 0.5433], ["Yb", "4i", 0.1874, 0, 0.8639], ["Al", "2d", 0, 0.5, 0.5], ["Al", "4i", 0.224, 0, 0.305], ["Al", "4i", 0.3885, 0, 0.8282], ["Ge", "4i", 0.177, 0, 0.1054], ["Ge", "4i", 0.3484, 0, 0.6182], ["Ge", "4i", 0.3871, 0, 0.3164], ["Ge", "4i", 0.4482, 0, 0.139]], "relaxed_in": "r²SCAN", "starting_structure": "a calculated one from the Materials Project"}, "values": {"mean_charges_e": {"Yb": 1.35, "Al": 1.18, "Ge": -1.91}, "charges_of_unlike_sites_e": {"Yb1": 1.36, "Yb2": 1.31, "Yb3": 1.31, "Yb4": 1.4, "Al1": 0.14, "Al2": 1.38, "Al3": 1.49, "Ge1": -2.24, "Ge2": -2.18, "Ge3": -1.67, "Ge4": -1.56}, "mean_basin_volumes_Å3": {"Yb": 16.7, "Al": 12.6, "Ge": 30.2}}, "ground_state": {"method": "r²SCAN", "program": "our DFT code", "energy_above_hull_meV_per_atom": 0, "magnetic_order": "none"}, "notes_on_the_results": {"notes": ["The remaining notes are on the crystal's structure and ground state.", "Spin–orbit coupling takes the ground state's density of states at the Fermi level from 0.54 to 2.70 per eV per atom. So large a change may come from a sharp peak, and is then unreliable."]}, "run_times": {"this_property": ["Our DFT code, r²SCAN single point with Bader charges (20 atoms, 225 k-points): 90 s on 16 vCPUs (AMD EPYC)."]}}